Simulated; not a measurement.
{"formula": "Pd5Pt2Cu", "space_group": "I4/mmm", "property": "magnetic ground state among collinear orders", "method": {"name": "r²SCAN", "program": "dft", "known_error": "On metals with no moment on V to Ni or in an f shell in our tests, it told rightly whether a magnet has a net moment or is an antiferromagnet in 4 of 7, gave moments to 7 of 18 that have no magnetic order, and made weak magnets' moments several times too large. Its competing phases and elements may have used any of our builds. Put on one zero, their energies agreed within 0.13 meV per atom in nine of ten, but about one magnetic run in fifty ended in another state."}, "notes": ["The values leave out spin–orbit coupling."], "caution": "Some of these results are doubtful; see the notes after them.", "structure": {"cell": {"a": 3.883, "c": 15.497}, "sites": [["Pd", "2a", 0, 0, 0], ["Pd", "8g", 0, 0.5, 0.1211], ["Pt", "4e", 0, 0, 0.2485], ["Cu", "2b", 0, 0, 0.5]], "relaxed_in": "r²SCAN", "starting_structure": "a calculated one from the Alexandria database"}, "values": {"magnetic_order": "none", "kind_of_order_is_decided_in_this_method": true, "net_moment_μB_per_formula_unit": 0.0}, "ground_state": {"method": "r²SCAN", "program": "dft", "energy_above_hull_meV_per_atom": 27}, "notes_on_the_results": {"notes": ["The crystal lies 27 meV per atom above another structure of this formula, one built by analogy with a form of Li₂Pd₅Cu, in space group Immm.", "No lower state came from starting with parallel or opposed spins. The first, coarse run had moments, which died in the relaxation."]}}